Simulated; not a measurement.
{"formula": "Ca4SiP", "space_group": "I4_1/amd", "property": "optical response and colour of a metal", "method": {"name": "r²SCAN", "program": "dft", "known_error": "In our tests on 21 metals, its reflectance near 633 nm missed the measured one by 4 percentage points in the median, but by 19 to 28 in copper, TiN and AuAl₂, and in an earlier test by 38 in VN."}, "notes": ["The spectrum is that of independent particles, without local fields or spin–orbit coupling. The free electrons' damping isn't calculated, but taken as 0.1 eV. The transitions between bands are smeared by 0.1 eV, and their lifetimes, which would smooth peaks and dips, are left out.", "A reflectance is a flat surface's at normal incidence, and the colour is that of its mirror reflection in daylight. They and ε are means over polarisations. The film is free-standing and has that mean ε, and the sunlight is AM1.5G. The sphere is far smaller than the wavelength, and a value for a range is a mean over photon energy.", "The lowest plasmon is taken as the first energy at which ε₁ rises through zero with an ε₂ under 2, or under 5 if that zero is sharp. The strongest peak of energy loss can lie far higher."], "structure": {"origin_choice": 2, "cell": {"a": 6.976, "c": 13.972}, "sites": [["Ca", "16f", 0.2503, 0, 0], ["Si", "4a", 0, 0.75, 0.125], ["P", "4b", 0, 0.25, 0.375]], "relaxed_in": "r²SCAN", "starting_structure": "a calculated one from the Alexandria database"}, "values": {"unscreened_plasma_energy_of_free_electrons_eV": 2.55, "least_unscreened_plasma_energy_over_polarisations_eV": 2.3, "polarisation_of_plasmon_and_onset": "across c", "lowest_plasmon_eV": 0.91, "interband_onset_eV": 1.37, "width_of_clear_window_above_plasmon_eV": 0.46, "reflectance_percent": {"450 nm": 32, "550 nm": 27, "633 nm": 25, "650 nm": 25}, "permittivity_at_633_nm": {"ε1": 7.6, "ε2": 3.9}, "interband_ε2": {"0.5 eV": 0.61, "0.75 eV": 0.19, "1 eV": 0.08, "1.25 eV": 0.25, "1.5 eV": 2.2, "2 eV": 3.9, "3 eV": 8.3, "5 eV": 8.2}, "colour_CIELAB": {"L*": 59, "a*": -1, "b*": -7, "C*": 7}, "sunlight_absorbed_by_an_opaque_piece_percent": 70, "daylight_through_a_10_nm_film_percent": 58, "width_of_hyperbolic_range_eV": 0.0, "absorption_of_a_small_sphere_in_water_um2_per_um3": {"400 to 700 nm": 9.0, "700 to 1350 nm": 2.8}, "mean_interband_ε2_from_800_to_2500_nm": 0.53}, "ground_state": {"method": "r²SCAN", "program": "dft", "energy_above_hull_meV_per_atom": 18, "magnetic_order": "none"}, "notes_on_the_results": {"notes": ["The free electrons' plasma energy is 2.55 eV (2.7 across c and 2.3 along c). The plasmon is given for light polarised across c, where the crystal conducts best. With the transitions between bands, the lowest plasmon lies at 0.91 eV, where that polarisation's ε₁ rises through zero and ε₂, with the free electrons' part, is 1.0. By axis, the lowest plasmons are: 0.91 eV across c and 0.90 eV along c.", "Up to 8 eV, the mean ε₂ of the transitions between bands has local peaks of 10 at 3.6 eV and 8.2 at 5.0 eV. For light polarised across c, the ε₂ of the transitions between bands first reaches 1 at 1.37 eV. It stays under 1 from the plasmon up to 1.37 eV, which is a clear window of 0.46 eV.", "Between 0.5 and 5 eV, a small sphere of it in water absorbs with its most prominent peak at 0.78 eV, where its cross-section for each volume is 53 μm² per μm³ and ε is −3.1 + 1.4i. The sphere's plasmon needs ε₁ near −3.5 and a small ε₂.", "From 4.02 eV to 4.36 eV, ε₁ is negative for one polarisation and positive for another. But to count as hyperbolic it has to be larger in size than ε₂ in both, and no such range is 0.05 eV wide. Within that stretch it comes nearest at 4.17 eV, where ε is −0.44 + 7.7i across c and 0.36 + 6.5i along c."]}, "run_times": {"this_property": ["r²SCAN single point with independent-particle optics (12 atoms, 200 k-points, 100-point k-mesh for the optics, 184 bands, k·p interpolation between the k-points): 96 s on 4 vCPUs (Intel Xeon)."]}}